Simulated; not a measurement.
{"formula": "Y3FeAlS7", "space_group": "P6_3", "property": "refractive index and optical absorption", "method": {"name": "r²SCAN by independent particles, moved to HSE06's gap, without excitons, local fields, phonons or spin–orbit coupling", "program": "dft", "known_error": "We have no test on magnets, and in our tests on 54 other crystals with direct gaps over 1.2 eV, it missed the refractive index measured below the gap by 3% on average."}, "notes": ["HSE06 can open a false gap in a magnetic chalcogenide, pnictide or intermetallic compound of V, Cr, Fe, Co or Ni that is really a metal, or make a real gap far too wide: in one of our tests three times the measured one.", "The onsets share the error of HSE06's gap. In our tests on 44 magnetic insulators of 3d metals, HSE06 missed the measured gap, mostly an edge of absorption, by 0.7 eV on average, and was usually too wide.", "The remaining notes are on the crystal's structure and ground state.", "r²SCAN can choose the wrong magnetic order, or give one to a crystal that really has none."], "caution": "Some of these results are doubtful; see the notes after them.", "values": {"refractive_index_at_long_wavelengths": 2.38, "electronic_permittivity": 5.67, "refractive_index_at_589_nm": 2.48, "refractive_index_at_589_nm_by_polarisation": {"across c": 2.46, "along c": 2.51}, "birefringence_at_long_wavelengths": 0.044, "birefringence_at_589_nm": 0.063, "abbe_number": null, "onset_of_direct_absorption_at_1_per_μm_eV": 2.86, "onset_above_band_gap_eV": 0.36, "onset_of_direct_absorption_at_10_per_μm_eV": 3.61, "direct_absorption_at_589_nm_per_μm": 0, "efficiency_of_an_ideal_solar_cell_0.5_μm_thick_by_direct_absorption_percent": 3.6}, "structure": {"cell": {"a": 9.622, "c": 6.144}, "sites": [["Y", "6c", 0.153, 0.3779, 0], ["Fe", "2a", 0, 0, 0.3289], ["Al", "2b", "1/3", "2/3", 0.4247], ["S", "2b", "1/3", "2/3", 0.7878], ["S", "6c", 0.0917, 0.5709, 0.2698], ["S", "6c", 0.1021, 0.2375, 0.5885]], "relaxed_in": "r²SCAN", "starting_structure": "a calculated one from the Materials Project"}, "ground_state": {"method": "r²SCAN", "program": "dft", "energy_above_hull_meV_per_atom": 18, "magnetic_order": "antiferromagnetic", "kind_of_order_is_decided_in_this_method": false}, "notes_on_the_results": {"notes": ["Every transition is moved up by 1.90 eV, which makes the least direct gap 2.79 eV, as in HSE06. The band gap in HSE06 is 2.50 eV, and without phonons nothing is absorbed between the two.", "The transition across r²SCAN's least direct gap, at M, is forbidden or nearly so: its Kane energy 2|p|²/m is under 0.01 eV. No transition at that point up to 3.0 eV higher has a mean Kane energy of 1 eV.", "Some polarisation reaches 1 per μm at 2.83 eV, but from 2.95 to 3.11 eV none does, and only at 3.56 eV do they all. By axis, it is first reached at 2.85 eV across c and 2.89 eV along c. In between, the strongest absorption falls back to 0.14 per μm, at 3.28 eV.", "Up to 10 eV, the mean ε₂, smoothed by 0.1 eV, has peaks of 1.4 at 3.7 eV and 9.8 at 7.8 eV.", "The mean index rises by 0.0826 from 656 to 486 nm, for an Abbe number of 17.9, which doesn't count, since with phonons the crystal would absorb some of that light across its indirect gap.", "Sunlight (AM1.5G) offers 6.2 mA/cm² above the band gap of 2.50 eV, of which a film 500 nm thick on a mirror, with no reflection at its front, absorbs 1.8 by direct transitions. With only the radiative loss of a perfect absorber with that gap, a film's efficiency would be 3.6%. That is as uncertain as the absorption near the edge.", "The shift exceeds the gap that it corrects, so the strength of the absorption near the edge is uncertain. Where that absorption is strong, the index is uncertain too, even at long wavelengths. In a magnet one shift for all transitions is crude, and those within an ion's own shell, which colour many such crystals, are missing. Its magnetic order, with its orbitals, has less symmetry than the given structure, and so adds to any difference between polarisations. Domains, or warmth, would average that part out.", "The order of its spins splits polarisations that the given structure makes alike, so the spread of the onsets is unsure, and the birefringence may owe something to that order.", "A weaker band lies below the main absorption, and the onset at 1 per μm may be either's.", "The remaining notes are on the crystal's structure and ground state.", "The magnetic order is undecided, since the states that were compared may fill their orbitals differently.", "A distortion to a lower symmetry strains the crystal by up to 0.5% and shifts atoms by up to 0.04 Å, which is averaged out in the structure that is given.", "Without a U, the gap in r²SCAN of a compound with moments on an open d shell can be several times too narrow."]}, "run_times": {"this_property": ["HSE06 single point with band energies (24 atoms, 20 k-points, bands at 6 k-points, spin-polarised): 2.7 min on 16 vCPUs (AMD EPYC).", "r²SCAN single point with independent-particle optics (24 atoms, 80 k-points, 40-point k-mesh for the optics, 228 bands, k·p interpolation between the k-points, spin-polarised): 3.0 min on 16 vCPUs (AMD EPYC).", "r²SCAN single point with independent-particle optics (24 atoms, 80 k-points, 1 k-point for the optics, 74 empty bands, spin-polarised): 2.9 min on 16 vCPUs (AMD EPYC).", "Together these used 2.3 vCPU-hours."]}}